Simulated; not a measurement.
{"formula": "Rb2K3TlBr6", "space_group": "C2/m", "property": "refractive index and optical absorption", "method": {"name": "r²SCAN+rVV10 by independent particles, moved to HSE06's gap, without excitons, local fields, phonons or spin–orbit coupling", "program": "dft", "known_error": "In our tests on 54 crystals with direct gaps over 1.2 eV, it missed the refractive index measured below the gap by 3% on average, while Abbe numbers were about a quarter too high, and absorption near the edge was often only half the measured."}, "notes": ["If p, d or f levels of Tl form a band edge, spin–orbit coupling mixes them, which can shrink the spread between polarisations.", "The onsets share the error of HSE06's gap. In our tests on ten halides of Tl or Pb, HSE06 without spin–orbit coupling missed the measured gap by 0.3 eV on average, either way.", "In our tests on five halides of Tl or Pb, HSE06's gap with the coupling was 0.4 to 1.0 eV narrower than the measured one.", "Coordinates of k are in the reciprocal axes of the conventional cell.", "The remaining notes are on the crystal's structure and ground state.", "Without spin–orbit coupling, the gap in r²SCAN+rVV10 of a halide of Tl or Pb is typically about 10% too narrow.", "With spin–orbit coupling a gap in r²SCAN+rVV10 is usually too narrow, so it needn't be nearer the real one than the gap without."], "caution": "Some of these results are doubtful; see the notes after them.", "values": {"refractive_index_at_long_wavelengths": 1.71, "electronic_permittivity": 2.91, "refractive_index_at_589_nm": 1.74, "birefringence_at_long_wavelengths": 0.006, "birefringence_at_589_nm": 0.007, "abbe_number": 28, "onset_of_direct_absorption_at_1_per_μm_eV": 4.81, "onset_above_band_gap_eV": 0.05, "onset_of_direct_absorption_at_10_per_μm_eV": 5.23, "direct_absorption_at_589_nm_per_μm": 0, "efficiency_of_an_ideal_solar_cell_0.5_μm_thick_by_direct_absorption_percent": 0.0}, "structure": {"cell": {"a": 20.533, "b": 4.693, "c": 9.43, "beta": 103.7}, "sites": [["Rb", "4i", 0.3344, 0, 0.1692], ["K", "2a", 0, 0, 0], ["K", "4i", 0.3334, 0, 0.6663], ["Tl", "2c", 0, 0, 0.5], ["Br", "4i", 0.1639, 0, 0.0902], ["Br", "4i", 0.1675, 0, 0.574], ["Br", "4i", 0.4966, 0, 0.7517]], "relaxed_in": "r²SCAN+rVV10", "starting_structure": "a calculated one from the Alexandria database"}, "ground_state": {"method": "r²SCAN+rVV10", "program": "dft", "energy_above_hull_meV_per_atom": 9, "magnetic_order": "none"}, "notes_on_the_results": {"notes": ["Every transition is moved up by 0.52 eV, which makes the least direct gap 4.81 eV, as in HSE06. The band gap in HSE06 is 4.77 eV, and without phonons nothing is absorbed between the two.", "The transition across r²SCAN+rVV10's least direct gap, at the zone-boundary point k = (1, 0, −0.5), is allowed: its Kane energy 2|p|²/m is 1.20 eV, as a mean over polarisations.", "Some polarisation reaches 1 per μm at 4.81 eV, and at 5.18 eV all of them do, a spread of 0.37 eV. The first polarisation lies at 4° from c and the last along b, 90° apart.", "Up to 12 eV, the mean ε₂, smoothed by 0.1 eV, has 5 peaks, of which the lowest in energy and the most prominent are 3.5 at 6.2 eV, 3.3 at 8.3 eV, 2.9 at 9.2 eV and 3.2 at 10.6 eV.", "Spin–orbit coupling, which is left out, narrows the least direct gap by 0.33 eV, and may move the onsets by as much."]}, "run_times": {"this_property": ["HSE06 single point with band energies (12 atoms, 15 k-points, bands at 6 k-points): 13 s on 16 vCPUs (AMD EPYC).", "r²SCAN+rVV10 single point with independent-particle optics (12 atoms, 36 k-points, 125 bands, k·p interpolation between the k-points): 48 s on 4 vCPUs (Intel Xeon).", "r²SCAN+rVV10 single point with independent-particle optics (12 atoms, 36 k-points, 1 k-point for the optics, 35 empty bands): 57 s on 4 vCPUs (Intel Xeon).", "Together these used 10 vCPU-minutes."]}}